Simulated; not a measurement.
{"formula": "CrH16C8O2Br2", "space_group": "P-1", "property": "surface energy and band edges", "of": {"face": "(0 0 1)", "termination": "half a plane of H, with half a plane of H at 0.77 Å and C at 0.96 Å beneath it as cut"}, "method": {"name": "r²SCAN+rVV10 on a slab, with HSE06 for the band edges that are marked so", "program": "dft", "known_error": "Magnets with a gap are untested, and on ten faces of other crystals ionisation energies were on average 0.8 eV too low in r²SCAN and 0.4 eV off in HSE06, and up to 1.7 and 1.1 too low."}, "notes": ["The slab was started in the crystal's magnetic order, and no other was tried at the face.", "Layers, chains or molecules can stay where the learned potential left them, with forces under the limit, so the outer atoms' moves are unsure.", "The moments are sizes, for each element's outermost atoms, however deep those lie. Each is within a sphere whose radius is about 0.4 of its atom's shortest bond, so a change in that bond at the face changes the value by that alone.", "The cut isn't flat, but goes round some atoms.", "The cut breaks no bond between nearest neighbours.", "The slab's atoms weren't shaken in DFT, so any distortion that orders the orbitals at the face may have been missed. In our tests with a U on six faces whose ions have a choice of orbitals, shaking lowered two surface energies, by 12 and 23%.", "The slab is bare and stoichiometric. A learned potential (PET-OMat) chose its cut and starting positions, from which r²SCAN+rVV10 relaxed it, with its middle held. A reconstruction may have been missed.", "The remaining notes are on the crystal's structure and ground state.", "Without a U, the gap in r²SCAN+rVV10 of a compound with moments on an open d shell can be several times too narrow.", "r²SCAN+rVV10 can choose the wrong magnetic order, or give one to a crystal that really has none."], "structure": {"cell": {"a": 4.004, "b": 7.376, "c": 9.159, "alpha": 87.61, "beta": 78.24, "gamma": 87.37}, "sites": [["Cr", "1a", 0, 0, 0], ["H", "2i", 0.0728, 0.2422, 0.4534], ["H", "2i", 0.098, 0.0303, 0.6478], ["H", "2i", 0.1175, 0.4613, 0.6374], ["H", "2i", 0.1834, 0.5835, 0.9098], ["H", "2i", 0.2093, 0.3828, 0.1517], ["H", "2i", 0.3634, 0.7527, 0.4605], ["H", "2i", 0.5047, 0.5488, 0.6615], ["H", "2i", 0.5059, 0.9307, 0.6578], ["C", "2i", 0.0634, 0.642, 0.8213], ["C", "2i", 0.1862, 0.7498, 0.5682], ["C", "2i", 0.2339, 0.582, 0.6666], ["C", "2i", 0.2366, 0.9033, 0.6657], ["O", "2i", 0.1007, 0.8386, 0.8169], ["Br", "2i", 0.3901, 0.7917, 0.1277]], "relaxed_in": "r²SCAN+rVV10", "starting_structure": "a measured one from the Crystallography Open Database", "slab": {"atoms": 174, "thickness_A": 26.9, "surface_cell": {"a": 8.23, "b": 8.01, "gamma": 116.4}}}, "values": {"surface_energy_J_per_m2": 0.13, "ionisation_energy_eV": 2.93, "electron_affinity_eV": 1.54, "ionisation_energy_hse06_eV": 4.05, "electron_affinity_hse06_eV": 0.58, "gap_at_face_eV": 1.39, "tensile_surface_stress_averaged_over_directions_N_per_m": 0.0, "outer_atoms_move_out_from_slab_middle_A": {"H": -0.02}, "moment_within_spheres_of_topmost_atoms_μB": {"Cr": 3.13}, "their_moment_within_spheres_in_the_crystal_μB": {"Cr": 3.13}}, "ground_state": {"method": "r²SCAN+rVV10", "program": "dft", "energy_above_hull_meV_per_atom": 140, "magnetic_order": "antiferromagnetic"}, "run_times": {"this_property": ["The learned potential PET-OMat, first guess at the structure, which DFT may not use (58 atoms): 23 s on 4 vCPUs (Intel Xeon).", "The learned potential PET-OMat, screening and relaxations of candidate slabs, 6 runs: from 9 s (at most 96 atoms) to 26 min (at most 200 atoms, 11 faces) on 16 vCPUs (AMD EPYC), summing to 40 min.", "r²SCAN+rVV10 relaxation in a fixed cell, 6 runs (4 k-points, spin-polarised, cell with vacuum): from 43 s (174 atoms, 4 steps) to 2.0 min (174 atoms, 6 steps) on 16 vCPUs, summing to 7.7 min.", "r²SCAN+rVV10 single point, 12 runs (spin-polarised): from 13 s (58 atoms, 36 k-points) to 99 s (174 atoms, 9 k-points, cell with vacuum) on 16 vCPUs, summing to 9.7 min.", "r²SCAN+rVV10 single point with band energies, 4 runs (spin-polarised): from 9 s (58 atoms, 18 k-points, bands at 1 k-point) to 3.4 min (174 atoms, 9 k-points, bands at 20 k-points, cell with vacuum) on 16 vCPUs, summing to 7.2 min.", "HSE06 single point with band energies (58 atoms, 18 k-points, bands at 1 k-point, spin-polarised): 78 s on 32 vCPUs (Intel Xeon).", "HSE06 single point, 3 runs (116 atoms, 4 k-points, spin-polarised, cell with vacuum): 1.7 to 5.8 min each on 16 vCPUs, summing to 10 min.", "Together these used 21 vCPU-hours.", "These runs were for 3 cuts of its faces together."]}}